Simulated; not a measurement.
{"series": "Selective deposition: AlEt₃ [triethylaluminium], with no inhibitor, on two surfaces. The first is each member in turn, and the second is amorphous SiO₂ with 4.1 OH per nm²", "what_changes": "the first surface", "about": "These values are gathered from the members' own records, and the series may have further members that aren't given here. A pair of members is compared in the methods that have both. The methods disagree on it if two put it in opposite orders, each by more than any stated margin, and it's otherwise too close to tell if one is within that margin. Signs are counted likewise. A percentage is null where the mean size is within the margin. Agreement between methods doesn't show that they're right.", "quantities": [{"quantity": "log₁₀ of the precursor's uptake on the first surface over that on the second, at 250 °C", "methods_and_checks": ["Plane-wave PAW DFT, on periodic slabs. Learned potentials quenched any glass and proposed the poses and paths, and r²SCAN+rVV10 refined the lowest, so it gives the structures, bond lengths and charges. The other functionals' energies are single points on those structures, with hybrids only where the slab has a gap. A lower pose or path may exist, and only a few sorts of first reaction were searched. Rates are by transition-state theory, with the precursor at 10 Pa, and some vibrations only estimated. They can't exceed the collisions, so methods that reach that limit agree whatever their barriers. The precursor's uptake is how often an empty site gains it for at least a second. Where the bound molecule stays that long, every collision is assumed to count, less any that a calculated saddle before that state turns back. Otherwise it's the collisions times the chance of its likeliest reaction that leaves its central atom there. It has a range where a product can fall back or carry that atom off, or where the whole molecule, if it ignored its neighbours, would fill most sites but leaves within a second, as the further step that uses that state up takes a second or no time. Where r²SCAN+rVV10 has a by-product leave within that second, its calculated exit is the further step, and gives no range. A method that gives a member such a range has no value for it, so the tallies leave it out, and can overstate the agreement. An H that splits off on a metal is assumed not to return. rev-vdW-DF2 and optB88-vdW are close kin, so their agreement shows little. A star marks what is bound to the surface, and ·H a molecule or ligand that has taken up a hydrogen. This method's transition states missed our check against measurements: r²SCAN+rVV10 put 18 of 19, mostly of small molecules on silicon and metals, lower against the gas than experiments do, and was off by 0.38 eV on average (76% of their mean size, or 3.7 decades in a rate at 250 °C), and rev-vdW-DF2 by 0.30 eV (59%). A second check judged r²SCAN+rVV10's mean errors by pass marks that we fixed beforehand. Its measurements are mostly of small molecules, and its desorptions mostly of weakly bound ones, near 200 K. The 55 free-energy barriers to desorption from metals were 22% off, mostly too high, which passes, but is no better than guessing one value for all (rev-vdW-DF2 was 30% off, mostly too low, and misses). Without Au and Ag r²SCAN+rVV10's error is 32%, which would miss. The 31 on bare oxides and graphite were 18% off, which passes (rev-vdW-DF2 was 29% off, and misses). The 20 prefactors of desorption were 1.5 decades off, mostly too high, which only just passes, but is no better than guessing one value for all. The 16 free-energy barriers to a first reaction on metals were 26% off, mostly too low, which misses (rev-vdW-DF2 was 26% off, mostly too low, and misses). The 14 free-energy barriers to a layer's decomposition on metals were 51% off, mostly too high, which misses, and is no better than guessing one value for all (rev-vdW-DF2 was 50% off, and misses). The worst was four times too high, in a perfect layer that left its fragments no free site, and 3 more layers gave no value. The 10 chances that a precursor reacts at a collision were 4.2 decades off, too high in 8, which misses, and is no better than guessing one value for all (rev-vdW-DF2 was 4.0 decades off, too high in 8, and misses). About half of those references are our estimates from the dose that saturates a face, whereas the calculation is for its best site. The 12 chances that H₂ or CH₄ reacts at a collision with a metal were 1.6 decades off, too high in 12, which passes (rev-vdW-DF2 was 1.0 decades off, too high in 10, and passes). The 43 full layers' densities were 27% off, which misses. On metals the outcome was right for 42 of 43 molecules that react on heating, and 18 of 27 that leave whole, which misses. Another 5 of its slowest cases hadn't ended. No rate was checked for a precursor of Mo, Ru or Hf, on a native oxide, or for any precursor on a layer. Such calculations failed our test of whether they predict a measured selectivity. A kinetic rule, which we fixed beforehand, turned their energies into a call of growth on one surface, on the other, or with no selectivity. It was right for 22 of 50 published cases (44%), where always saying “no selectivity” is right for 25. Of the 25 selective cases it got 6 and had 3 backwards, and it called 9 of the other 25 selective. Where all the functionals agreed it was right for 19 of 38. On 24 further cases it got 11, as does that same guess. This tests the slabs, the energies and that rule together, and says nothing of any one energy's accuracy. The simpler comparisons of rates that are given here weren't tested themselves, and neither they nor the methods' agreement should be read as a forecast of whether or where a film grows. Each surface is one small, ideal patch, which is taken to stay as it is. A rate is that of the most reactive site that was found, however scarce, so a face with few such sites can seem as reactive as one with many. Steps, grain boundaries, dirt, later reactions, the precursor's decomposition in the gas and the growth of nuclei are left out, so a ratio of first steps' rates isn't a film's selectivity."], "members": [{"member": "bare Cu(111)", "note": "By r²SCAN+rVV10, on Cu(111) the precursor is taken up by reacting (AlEt₃ → C₆H₁₄Al* + H*, by C–H scission), at about 10^4 s⁻¹. On Cu(111) that holds only if the H that it loses doesn't return. On SiO₂ the precursor is taken up by reacting (O–H* + AlEt₃ → O–AlEt₂* + C₂H₆), at about 10^4 s⁻¹. Its calculated uptake is within tenfold on the two by r²SCAN+rVV10, but left undecided between the two by rev-vdW-DF2 and optB88-vdW. It's over 1 s⁻¹ on both by all 3 methods. Its binding on Cu(111) has these doubts. The bound molecule comes within 2.8 Å of its periodic image, so its energy includes that contact. Its reaction on Cu(111) has these doubts. On its path the molecule comes near its periodic image, so the values include that contact. Its reaction energy is that of a lower form of the product, to which no way was calculated.", "r²SCAN+rVV10": -0.1}, {"member": "bare Mo(110)", "note": "By r²SCAN+rVV10, on Mo(110) the precursor binds by 2.6 eV and stays, and is assumed to be taken up at every collision, which is an upper limit, as any barrier on its way in is left out. On SiO₂ the precursor is taken up by reacting (O–H* + AlEt₃ → O–AlEt₂* + C₂H₆), at about 10^4 s⁻¹. Its calculated uptake is within tenfold on the two by all 3 methods. It's over 1 s⁻¹ on both by all 3 methods.", "r²SCAN+rVV10": 0.0, "rev-vdW-DF2": 0.0, "optB88-vdW": 0.0}, {"member": "bare Ru(0001)", "note": "By r²SCAN+rVV10, on Ru(0001) the precursor binds by 3.0 eV and stays, and is assumed to be taken up at every collision, which is an upper limit, as any barrier on its way in is left out. On SiO₂ the precursor is taken up by reacting (O–H* + AlEt₃ → O–AlEt₂* + C₂H₆), at about 10^4 s⁻¹. Its calculated uptake is within tenfold on the two by all 3 methods. It's over 1 s⁻¹ on both by all 3 methods.", "r²SCAN+rVV10": 0.0, "rev-vdW-DF2": 0.0, "optB88-vdW": 0.0}, {"member": "bare W(110)", "note": "By r²SCAN+rVV10, on W(110) the precursor binds by 2.7 eV and stays, and is assumed to be taken up at every collision, which is an upper limit, as any barrier on its way in is left out. On SiO₂ the precursor is taken up by reacting (O–H* + AlEt₃ → O–AlEt₂* + C₂H₆), at about 10^4 s⁻¹. Its calculated uptake is within tenfold on the two by all 3 methods. It's over 1 s⁻¹ on both by all 3 methods.", "r²SCAN+rVV10": 0.0, "rev-vdW-DF2": 0.0, "optB88-vdW": 0.0}], "agreement": {"margin": 1.0, "all methods": {"on_each_member's_sign": {"agree": 0, "disagree": 0, "too_close_to_tell": 3}, "on_each_pair's_order": {"agree": 0, "disagree": 0, "too_close_to_tell": 3}}, "rev-vdW-DF2 against r²SCAN+rVV10": {"on_each_member's_sign": {"agree": 0, "disagree": 0, "too_close_to_tell": 3}, "on_each_pair's_order": {"agree": 0, "disagree": 0, "too_close_to_tell": 3}, "mean_difference": 0.0, "mean_absolute_difference_as_percent_of_the_mean_size": null, "mean_absolute_difference_in_changes_between_members_as_percent_of_their_mean_size": null}, "optB88-vdW against r²SCAN+rVV10": {"on_each_member's_sign": {"agree": 0, "disagree": 0, "too_close_to_tell": 3}, "on_each_pair's_order": {"agree": 0, "disagree": 0, "too_close_to_tell": 3}, "mean_difference": 0.0, "mean_absolute_difference_as_percent_of_the_mean_size": null, "mean_absolute_difference_in_changes_between_members_as_percent_of_their_mean_size": null}}}, {"quantity": "the precursor's binding energy on the first clean surface less that on the second, in eV, which is negative where the first binds it more strongly", "methods_and_checks": ["Plane-wave PAW DFT, on periodic slabs. Learned potentials quenched any glass and proposed the poses and paths, and r²SCAN+rVV10 refined the lowest, so it gives the structures, bond lengths and charges. The other functionals' energies are single points on those structures, with hybrids only where the slab has a gap. A lower pose or path may exist, and only a few sorts of first reaction were searched. This method's transition states missed our check against measurements: r²SCAN+rVV10 put 18 of 19, mostly of small molecules on silicon and metals, lower against the gas than experiments do, and was off by 0.38 eV on average (76% of their mean size, or 3.7 decades in a rate at 250 °C), and rev-vdW-DF2 by 0.30 eV (59%). A second check judged r²SCAN+rVV10's mean errors by pass marks that we fixed beforehand. Its measurements are mostly of small molecules, and its desorptions mostly of weakly bound ones, near 200 K. The 55 free-energy barriers to desorption from metals were 22% off, mostly too high, which passes, but is no better than guessing one value for all (rev-vdW-DF2 was 30% off, mostly too low, and misses). Without Au and Ag r²SCAN+rVV10's error is 32%, which would miss. The 31 on bare oxides and graphite were 18% off, which passes (rev-vdW-DF2 was 29% off, and misses). The 20 prefactors of desorption were 1.5 decades off, mostly too high, which only just passes, but is no better than guessing one value for all. The 16 free-energy barriers to a first reaction on metals were 26% off, mostly too low, which misses (rev-vdW-DF2 was 26% off, mostly too low, and misses). The 14 free-energy barriers to a layer's decomposition on metals were 51% off, mostly too high, which misses, and is no better than guessing one value for all (rev-vdW-DF2 was 50% off, and misses). The worst was four times too high, in a perfect layer that left its fragments no free site, and 3 more layers gave no value. The 10 chances that a precursor reacts at a collision were 4.2 decades off, too high in 8, which misses, and is no better than guessing one value for all (rev-vdW-DF2 was 4.0 decades off, too high in 8, and misses). About half of those references are our estimates from the dose that saturates a face, whereas the calculation is for its best site. The 12 chances that H₂ or CH₄ reacts at a collision with a metal were 1.6 decades off, too high in 12, which passes (rev-vdW-DF2 was 1.0 decades off, too high in 10, and passes). The 43 full layers' densities were 27% off, which misses. On metals the outcome was right for 42 of 43 molecules that react on heating, and 18 of 27 that leave whole, which misses. Another 5 of its slowest cases hadn't ended. No rate was checked for a precursor of Mo, Ru or Hf, on a native oxide, or for any precursor on a layer. These are calculated steps on ideal slabs, and no forecast of whether or where a film grows, even where the methods agree. A rule that we built on such steps called 22 of 50 published cases of selective deposition rightly (44%), where always saying “no selectivity” gets 25."], "members": [{"member": "bare Cu(111)", "note": "Its binding on Cu(111) has these doubts. The bound molecule comes within 2.8 Å of its periodic image, so its energy includes that contact.", "r²SCAN+rVV10": -0.2, "rev-vdW-DF2": 0.02, "optB88-vdW": 0.13}, {"member": "bare Mo(110)", "r²SCAN+rVV10": -1.36, "rev-vdW-DF2": -1.22, "optB88-vdW": -0.96}, {"member": "bare Ru(0001)", "r²SCAN+rVV10": -1.71, "rev-vdW-DF2": -1.41, "optB88-vdW": -1.09}, {"member": "bare W(110)", "r²SCAN+rVV10": -1.49, "rev-vdW-DF2": -1.22, "optB88-vdW": -0.9}], "agreement": {"margin": 0.05, "all methods": {"on_each_member's_sign": {"agree": 3, "disagree": 1}, "on_each_pair's_order": {"agree": 5, "disagree": 1}}, "rev-vdW-DF2 against r²SCAN+rVV10": {"on_each_member's_sign": {"agree": 3, "disagree": 0, "too_close_to_tell": 1}, "on_each_pair's_order": {"agree": 5, "disagree": 0, "too_close_to_tell": 1}, "mean_difference": 0.233, "mean_absolute_difference_as_percent_of_the_mean_size": 19.5, "mean_absolute_difference_in_changes_between_members_as_percent_of_their_mean_size": 11.4}, "optB88-vdW against r²SCAN+rVV10": {"on_each_member's_sign": {"agree": 3, "disagree": 1}, "on_each_pair's_order": {"agree": 5, "disagree": 1}, "mean_difference": 0.485, "mean_absolute_difference_as_percent_of_the_mean_size": 40.8, "mean_absolute_difference_in_changes_between_members_as_percent_of_their_mean_size": 22.7}}}]}